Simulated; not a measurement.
{"formula": "ZnSO4", "space_group": "Pnma", "property": "point defect", "of": {"defect": "Li on Zn's site"}, "method": {"name": "r²SCAN supercell at one k-point, searched from several starting structures in PBEsol, corrected for its size, and set against HSE06's band edges", "program": "VASP 6.6.1, with our DFT code for the band edges and the permittivity, and pydefect 0.10.1 for the correction", "known_error": "Twenty-four acceptors' levels were 0.26 eV from measured ones on average, and mostly too deep, and localised holes were up to 0.8 eV too deep; formation energies were 0.5 eV off for Schottky and Frenkel pairs, nearly all in halides, and a like calculation of neutral oxygen vacancies was 0.8 eV off."}, "notes": ["The remaining notes are on the crystal's structure and ground state.", "The gap in r²SCAN is typically 20 to 30% too narrow, by our tests."], "caution": "Some of these results are doubtful; see the notes after them.", "structure": {"cell": {"a": 8.615, "b": 6.678, "c": 4.763}, "sites": [["Zn", "4a", 0, 0, 0], ["S", "4c", 0.1785, 0.25, 0.4709], ["O", "4c", 0.1261, 0.25, 0.7676], ["O", "4c", 0.353, 0.25, 0.453], ["O", "8d", 0.125, 0.0663, 0.3331]], "relaxed_in": "r²SCAN", "starting_structure": "a measured one from the Crystallography Open Database"}, "values": {"host_band_gap_eV": 6.23, "stable_charges": [0, -1], "further_charges_may_be_stable": true, "transition_levels": [{"charges": "0/-1", "above_valence_band_eV": 1.42, "below_conduction_band_eV": 4.81, "kind": "hole localised at the defect"}], "formation_energy_with_fermi_level_at_valence_band_top_eV": {"0": 1.02, "-1": 2.44}, "formation_energy_with_fermi_level_in_mid_gap_eV": -0.67, "growth_for_these_energies": {"favours_the_defect": "most", "chemical_potentials_from_elements_at_0_K_eV": {"Li": -4.02, "Zn": -3.13}, "in_equilibrium_with": ["O₂ gas at 1000 K and 1 bar", "solid Li₂S₂O₇ from the Materials Project"]}, "unpaired_electrons": {"0": 1, "-1": 0}, "capture_of_a_carrier": {"charge_before": 0, "captures": "electron", "zero_phonon_line_eV": 4.81, "relaxation_energy_eV": 1.74, "mean_phonon_energy_meV": 85, "huang_rhys_factor": null, "classical_barrier_to_nonradiative_capture_eV": 1.35, "emission_peak_if_radiative_eV": 3.07, "emission_width_at_300_K_eV": 0.94}}, "ground_state": {"method": "r²SCAN", "program": "our DFT code", "energy_above_hull_meV_per_atom": 0, "magnetic_order": "none"}, "notes_on_the_results": {"notes": ["By its imaginary polar vibration the perfect crystal would distort at 0 K, and these numbers are for the undistorted form.", "Charges from +1 to −1 were calculated, in a supercell of 96 atoms whose images lie 10.9 Å apart. There, at one mean-value k-point, away from Γ, VASP relaxed nine defect structures with PBEsol, and then, with r²SCAN, the best at each charge that the defect held. A relaxation stops, often at its first step in the second functional, once it is predicted to gain under 4 meV more in the first or 8 meV in the second, and that gain is counted. One that runs out of steps may have up to 50 meV left. The size correction (after Kumagai and Oba) uses a static permittivity taken as 9 to 59 by axis. In our DFT code's perturbation theory with r²SCAN a polar vibration is imaginary, at 43i cm⁻¹, so the crystal has no static permittivity of its own, and that vibration is taken as real and very soft.", "Aligned by the mean electrostatic potential, HSE06's valence-band top lies 0.92 eV below r²SCAN's, and its conduction-band bottom 0.50 eV above r²SCAN's, whose gap is 4.81 eV with the supercell's settings. Unless it is said below, a deep level stays put while those edges move, so its depth changes by that edge's shift.", "At the level (0/−1) the hole is localised on a single O (one with 1 Li and 1 S neighbours). Its energy is taken from the orbital that it empties, in the distorted cell with that orbital filled, since r²SCAN would spread it out, and moves with the valence-band top from r²SCAN to HSE06. It isn't known whether the defect can turn positive, since no starting structure put a second hole into the first one's distortion.", "At a charge of −1, it has 5 O at 1.95 to 2.18 Å, where Zn had 6 O at 1.97 to 2.28 Å (of which 1 O is now 2.61 Å away). At a charge of 0 the defect has the localised hole. 64% of its orbital is on one O, with 24% on another O nearby. The first O's bond to S, of 1.44 Å, lengthens by 0.08 Å, and its bond to Li, of 1.96 Å, lengthens by 0.14 Å. Farther out, two Zn at 3.30 to 4.44 Å move most, by 0.33 to 0.36 Å outwards.", "At a charge of 0 the defect can capture an electron from the conduction-band bottom, which frees 4.81 eV. The atoms then move, by 5.1 amu^½ Å in mass-weighted distance, and give 1.74 eV to phonons, so the emission peaks at 3.07 eV. Of that relaxation, 0.56 eV is the correction for the cell's size, mostly for the ions' polarisation beyond it. The motion and its forces are only those within the cell. By the forces that set off that motion, the phonons' mean energy is 85 meV, and so the Huang–Rhys factor is 20. That makes the band 0.91 eV wide at half its height in the cold, and 0.94 eV at 300 K. The two states' parabolas cross 1.4 eV up, which is the classical barrier to capture without light. Any error in HSE06's gap passes into these energies. Stiff modes rule the phonons' mean energy, and far softer ones the atoms' motion, so that Huang–Rhys factor can't be trusted. The electron is taken from its band's edge, though by this method it first traps itself in this crystal, by 0.81 eV, which would lower the zero-phonon line by as much. In our tests in GaN, this method's emission peaks were 0.15 to 0.9 eV too low.", "By this method a hole also traps itself in the perfect crystal, by 0.97 eV, so no more than the rest of its depth binds it to the defect.", "O₂ is taken as no richer than at 1000 K and 1 bar, and all else is at 0 K. With the Fermi level less than 3.79 eV below the conduction-band bottom its energy is below zero, so it would form until it had pushed the Fermi level back.", "Only the nearest neighbours are listed, so longer bonds may be left out. HSE06 often makes so wide a gap too narrow, by a few tenths of an eV or, in the widest, by over 2 eV, so levels may lie further from one edge or both than is given, and one just inside the true gap may be missed. The edges' error also passes into the formation energies of charged states, and of those with a shallow or localised carrier.", "Another form of this crystal is 2 meV per atom lower, so this one may be unstable to a distortion that this supercell can't hold."]}, "run_times": {"this_property": ["Our DFT code, r²SCAN single point (24 atoms, 36 k-points): 9 s on 4 vCPUs (Intel Xeon 6975P-C).", "Our DFT code, HSE06 single point (24 atoms, 24 k-points): 26 s on 16 vCPUs (AMD EPYC).", "Our DFT code, r²SCAN single point with band energies (24 atoms, 90 k-points, bands at 4 k-points): 14 s on 4 vCPUs (Intel Xeon).", "Our DFT code, r²SCAN DFPT Γ-point phonons, permittivity and Born charges with their ground state (24 atoms, 36 k-points, further k-points of its own for the field's response): 46 s on 16 vCPUs (AMD EPYC).", "pydefect, finite-size charge corrections, 19 runs: 2 to 5 s each on 4 vCPUs (AMD EPYC), summing to 61 s.", "Its runs, timed or not, include those on the perfect crystal, and any on an element, but not those behind its hull of competing phases."]}}